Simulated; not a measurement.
{"layers_of": "MoCp", "formula": "MoC5H5", "series": "Only the coverage changes.", "abbreviations": {"Cp": "cyclopentadienyl, C5H5"}, "face": "Mo(110)", "about": "Part of a network of reactions for the thermal atomic layer deposition of Mo on itself. The slab was cut from the crystal at rev-vdW-DF2's lattice (a = 3.149 Å), and is 6.7 Å thick, with its lowest 50% of atoms held. In rev-vdW-DF2's tests of this slab with Cl, CO and an adatom, a finer k-mesh than the energies' moved an energy of adsorption by up to 0.03 eV (1.5%), a wider cell (where the site was the same) by 0.02 eV (0.8%), and more held layers by 0.02 eV (0.9%), where the percentages are of those energies' mean size. ", "method": "Plane-wave PAW DFT in our DFT code. rev-vdW-DF2 made the structures and vibrations, from starts that learned potentials proposed, and r²SCAN+rVV10, optB88-vdW and RPBE are single points on those structures. optB88-vdW is close kin to rev-vdW-DF2, so their agreement shows little. RPBE has no dispersion, so it binds large fragments too weakly, to the slab and to each other. A star marks what is adsorbed. Energies are electronic, with no zero-point energy unless they say so. PET-MAD ran with D3 dispersion. The slab is Mo100, with its lowest 50 atoms held, in a cell of 1.75 nm² by 25 Å, with a dipole correction. Its k-mesh is 2×2 shifted for structures and 3×3 for energies, which are extrapolated from a Gaussian smearing of 0.2 eV. Each energy had a search for lower electronic states. rev-vdW-DF2's also tested for a magnet, and the other methods have spin only where it found one. Each layer is the lowest that was found with every copy whole and touching the slab, and with no atom of the slab over about 1.8 Å from its site. It has to repeat with the cell, so an order that doesn't fit is missed. Copies may not come within bonding distance, of about 1.25 single bonds, except by metal, Si or B atoms, or as bare P. Nothing here tests a layer against breaking up, or against a compound of the film. The cell holds only a few copies, and some counts can't pack evenly in it. So where the binding jumps, and by how much, depends on the cell as well as on the ligand. ", "known_errors": ["Against 9 binding energies of H, O and small molecules on Ru, Rh and Ir, derived from measurements, the mean absolute error was 0.33 eV (29% of the mean size) in rev-vdW-DF2, 0.49 (43%) in r²SCAN+rVV10, 0.33 (29%) in optB88-vdW and 0.29 (25%) in RPBE. In rev-vdW-DF2, all of them were too strong. RPBE's error is mostly that of NH₃ and two alkanes, which it binds too weakly or not at all. In rev-vdW-DF2, 7 differences between them of over 0.2 eV (0.61 on average) were 25% off, and 100% had the right sign. So rev-vdW-DF2 missed our pass mark (0.2 eV and 25%, with differences under 50% off and 85% right in sign). Trends between faces are barely tested. No measured case had a halogen, a precursor or a large ligand, or was on Mo or a compound.", "Against the 7 densest layers seen in vacuum on Ru and Rh, the mean absolute error was 0.10 of a layer (17% of the mean size) in rev-vdW-DF2, 0.14 (23%) in r²SCAN+rVV10, 0.10 (17%) in optB88-vdW and 0.08 (14%) in RPBE. Ours end where one more molecule binds by under 30 kT, partly at assumed temperatures, and Cl's and Br's were 56% and 31% too dense in rev-vdW-DF2, though slow sticking may limit the measured ones. Against 2 measured falls of binding with coverage on Ru, the mean absolute error was 0.18 eV (41% of the mean size) in rev-vdW-DF2, 0.15 (34%) in r²SCAN+rVV10, 0.18 (40%) in optB88-vdW and 0.07 (16%) in RPBE. So rev-vdW-DF2 met our pass mark (20% in the layers, and 0.2 eV and 50% in the falls). No measured case was of a large ligand, or on Mo or a compound.", "For 42 random fragments and faces, a search twice as long from another seed differed by 0.010 eV a copy on average over 216 counts (4% of their mean change with coverage), and 0.24 at worst, where no atom of the slab had moved by over 0.8 Å. Where one had, it was 0.037 eV a copy on average over 69 counts (11% of their mean change with coverage), and 0.23 at worst.", "In 54 random cases with no spin in the narrower cells, VASP's r²SCAN+rVV10 gave the changes in a copy's mean energy with coverage within 0.011 eV of this program's on average (2.4% of their mean size), and 0.05 eV at worst."], "search": "At each count the learned potential PET-MAD began 80 to 112 relaxations, of ordered and random arrangements and of changes to the lowest. Another learned potential also ranked the lowest, with short anneals. DFT relaxed up to 5 of each count, and a lower one may exist.", "reaction": "Mo(solid) + 5 CH4(g) → Mo(Cp)* + 7.5 H2(g)", "how_to_read": "A further copy's energy is the mean for those added since the row before. Structures have z from the clean slab's highest atom, and leave out H. Distances between copies leave out H.", "clean_face_in_rev-vdW-DF2": {"sides_Å": [[13.63, 0.0], [-4.54, 12.85]], "repeats_of_its_smallest_cell": 25, "work_function_eV": 4.84, "highest_atoms_Å": "Mo 0.00 0.00 -2.14; Mo -0.91 2.57 -2.14; Mo -1.82 5.14 -2.14; Mo -2.73 7.71 -2.14; Mo -3.64 10.28 -2.14; Mo 2.73 0.00 -2.14; Mo 1.82 2.57 -2.14; Mo 0.91 5.14 -2.14; Mo 0.00 7.71 -2.14; Mo -0.91 10.28 -2.14; Mo 5.45 0.00 -2.14; Mo 4.54 2.57 -2.14; Mo 3.64 5.14 -2.14; Mo 2.73 7.71 -2.14; Mo 1.82 10.28 -2.14; Mo 8.18 0.00 -2.14; Mo 7.27 2.57 -2.14; Mo 6.36 5.14 -2.14; Mo 5.45 7.71 -2.14; Mo 4.54 10.28 -2.14; Mo 10.91 0.00 -2.14; Mo 10.00 2.57 -2.14; Mo 9.09 5.14 -2.14; Mo 8.18 7.71 -2.14; Mo 7.27 10.28 -2.14; Mo 0.91 1.29 0.00; Mo 0.00 3.86 0.00; Mo -0.91 6.43 0.00; Mo -1.82 9.00 0.00; Mo -2.73 11.57 0.00; Mo 3.64 1.29 0.00; Mo 2.73 3.86 0.00; Mo 1.82 6.43 0.00; Mo 0.91 9.00 0.00; Mo 0.00 11.57 0.00; Mo 6.36 1.29 0.00; Mo 5.45 3.86 0.00; Mo 4.54 6.43 0.00; Mo 3.64 9.00 0.00; Mo 2.73 11.57 0.00; Mo 9.09 1.29 0.00; Mo 8.18 3.86 0.00; Mo 7.27 6.43 0.00; Mo 6.36 9.00 0.00; Mo 5.45 11.57 0.00; Mo 11.82 1.29 0.00; Mo 10.91 3.86 0.00; Mo 10.00 6.43 0.00; Mo 9.09 9.00 0.00; Mo 8.18 11.57 0.00"}, "layers": [{"copies": 1, "per_nm²": 0.6, "each_further_copy_eV": {"r²SCAN+rVV10": 5.58, "optB88-vdW": 4.89, "RPBE": 6.11, "signs": "agree"}, "in_rev-vdW-DF2": {"copies_by_their_bonds": {"Mo to 4 Mo": 1}, "bonds_to_the_slab_Å": {"Mo–Mo": "2.46 to 2.84"}, "mean_bader_charge_e": 0.08, "work_function_eV": 4.57, "largest_move_of_a_slab_atom_Å": 0.1, "structure_Å": "Mo 10.88 -0.07 1.86; C 10.83 1.42 3.78; C 9.94 0.34 4.03; C 10.71 -0.86 4.07; C 12.08 -0.51 3.84; C 12.15 0.90 3.66"}}, {"copies": 2, "per_nm²": 1.1, "each_further_copy_eV": {"rev-vdW-DF2": 3.93, "r²SCAN+rVV10": 4.48, "optB88-vdW": 3.97, "RPBE": 5.72, "range": "1.79 eV, 40% of their mean size (0.55 eV without RPBE)", "signs": "agree"}, "mean_of_all_copies_eV": {"rev-vdW-DF2": 4.46, "r²SCAN+rVV10": 5.03, "optB88-vdW": 4.43, "RPBE": 5.92}, "in_rev-vdW-DF2": {"copies_by_their_bonds": {"Mo to 4 Mo": 1, "C to 1 Mo (×2); C to 3 Mo; H to 1 Mo; Mo to 4 Mo": 1}, "bonds_to_the_slab_Å": {"C–Mo": "2.28 to 2.59", "H–Mo": "2.11", "Mo–Mo": "2.44 to 2.98"}, "to_the_nearest_other_copy_Å": "2.64", "contacts_of_bonding_length_between_copies": {"Mo–Mo": 1}, "mean_bader_charge_e": -0.33, "work_function_eV": 4.13, "largest_move_of_a_slab_atom_Å": 0.2, "structure_Å": "Mo -0.94 10.16 1.99; C -1.30 9.52 4.26; C 0.05 10.00 4.17; C 0.00 11.39 3.83; C -1.37 11.76 3.73; C -2.17 10.61 3.98; Mo -0.02 7.68 1.93; C 1.73 6.04 2.54; C 0.55 6.12 3.42; C -0.24 4.96 3.22; C 0.42 4.04 2.36; C 1.69 4.67 1.91"}}, {"copies": 3, "per_nm²": 1.7, "each_further_copy_eV": {"rev-vdW-DF2": 4.21, "r²SCAN+rVV10": 4.8, "optB88-vdW": 4.11, "RPBE": 5.66, "range": "1.55 eV, 33% of their mean size (0.69 eV without RPBE)", "signs": "agree"}, "mean_of_all_copies_eV": {"rev-vdW-DF2": 4.37, "r²SCAN+rVV10": 4.95, "optB88-vdW": 4.32, "RPBE": 5.83}, "in_rev-vdW-DF2": {"copies_by_their_bonds": {"Mo to 4 Mo": 2, "C to 1 Mo; H to 1 Mo; Mo to 4 Mo": 1}, "bonds_to_the_slab_Å": {"C–Mo": "2.49", "H–Mo": "2.12", "Mo–Mo": "2.53 to 3.13"}, "to_the_nearest_other_copy_Å": "2.79 to 2.81", "contacts_of_bonding_length_between_copies": {"Mo–Mo": 3}, "mean_bader_charge_e": -0.06, "work_function_eV": 4.01, "largest_move_of_a_slab_atom_Å": 0.14, "structure_Å": "Mo 1.82 10.32 2.11; C -0.20 10.38 3.36; C 0.82 10.35 4.34; C 1.59 11.55 4.23; C 1.03 12.34 3.20; C -0.06 11.60 2.62; Mo 2.91 7.72 2.11; C 3.78 6.58 4.04; C 2.81 7.50 4.50; C 1.54 7.12 3.97; C 1.73 5.94 3.19; C 3.12 5.61 3.24; Mo 4.60 10.06 2.12; C 5.67 9.50 4.17; C 6.63 10.15 3.34; C 6.21 11.50 3.16; C 4.99 11.68 3.88; C 4.67 10.45 4.51"}}, {"copies": 4, "per_nm²": 2.3, "each_further_copy_eV": {"rev-vdW-DF2": 4.86, "r²SCAN+rVV10": 5.44, "optB88-vdW": 4.87, "RPBE": 6.61, "range": "1.75 eV, 32% of their mean size (0.58 eV without RPBE)", "signs": "agree"}, "mean_of_all_copies_eV": {"rev-vdW-DF2": 4.5, "r²SCAN+rVV10": 5.07, "optB88-vdW": 4.46, "RPBE": 6.03}, "in_rev-vdW-DF2": {"copies_by_their_bonds": {"Mo to 4 Mo": 2, "C to 1 Mo (×2); C to 3 Mo; H to 1 Mo; Mo to 4 Mo": 2}, "bonds_to_the_slab_Å": {"C–Mo": "2.29 to 2.58", "H–Mo": "2.10", "Mo–Mo": "2.43 to 2.99"}, "to_the_nearest_other_copy_Å": "2.66", "contacts_of_bonding_length_between_copies": {"Mo–Mo": 2}, "mean_bader_charge_e": -0.38, "work_function_eV": 3.8, "largest_move_of_a_slab_atom_Å": 0.18, "structure_Å": "Mo 8.28 0.12 1.99; C 9.31 -1.27 3.64; C 9.78 0.05 3.85; C 8.66 0.86 4.24; C 7.51 0.02 4.27; C 7.90 -1.30 3.90; Mo 1.72 2.45 1.99; C 2.51 2.60 4.26; C 2.08 3.90 3.88; C 0.67 3.84 3.63; C 0.24 2.51 3.86; C 1.37 1.73 4.25; Mo -1.88 12.82 1.94; C -0.13 11.20 2.53; C -1.30 11.24 3.42; C -2.06 10.06 3.24; C -1.38 9.17 2.37; C -0.14 9.82 1.90; Mo 7.33 2.61 1.94; C 5.59 4.23 2.53; C 6.75 4.18 3.42; C 7.51 5.36 3.24; C 6.84 6.26 2.37; C 5.59 5.60 1.90"}}, {"copies": 5, "per_nm²": 2.9, "each_further_copy_eV": {"rev-vdW-DF2": 4.52, "r²SCAN+rVV10": 5.06, "optB88-vdW": 4.69, "RPBE": 6.86, "range": "2.34 eV, 44% of their mean size (0.54 eV without RPBE)", "signs": "agree"}, "mean_of_all_copies_eV": {"rev-vdW-DF2": 4.5, "r²SCAN+rVV10": 5.07, "optB88-vdW": 4.5, "RPBE": 6.19}, "in_rev-vdW-DF2": {"copies_by_their_bonds": {"C to 1 Mo (×2); C to 3 Mo; H to 1 Mo; Mo to 4 Mo": 3, "Mo to 4 Mo": 2}, "bonds_to_the_slab_Å": {"C–Mo": "2.29 to 2.59", "H–Mo": "1.98 to 2.14", "Mo–Mo": "2.46 to 3.07"}, "to_the_nearest_other_copy_Å": "2.32 to 2.62", "contacts_of_bonding_length_between_copies": {"Mo–Mo": 3, "C–Mo": 2}, "mean_bader_charge_e": -0.46, "work_function_eV": 3.62, "largest_move_of_a_slab_atom_Å": 0.2, "structure_Å": "Mo 10.02 10.40 1.96; C 7.87 11.38 2.44; C 8.31 10.41 3.45; C 7.49 9.27 3.38; C 6.47 9.44 2.42; C 6.61 10.79 1.82; Mo 8.22 0.17 2.05; C 8.88 -1.02 4.07; C 9.52 0.26 4.06; C 8.50 1.26 4.16; C 7.23 0.59 4.21; C 7.48 -0.81 4.15; Mo 1.76 2.31 2.04; C 2.46 2.23 4.33; C 2.06 3.57 4.06; C 0.67 3.57 3.76; C 0.20 2.23 3.83; C 1.31 1.39 4.18; Mo -1.92 12.70 2.05; C 0.02 11.31 2.41; C -0.85 11.51 3.55; C -1.88 10.51 3.49; C -1.52 9.45 2.49; C -0.22 9.91 1.84; Mo 7.29 2.59 1.96; C 5.52 4.20 2.53; C 6.63 4.10 3.48; C 7.50 5.18 3.25; C 6.93 6.09 2.33; C 5.62 5.56 1.88"}}, {"copies": 6, "per_nm²": 3.4, "each_further_copy_eV": {"rev-vdW-DF2": 4.53, "r²SCAN+rVV10": 5.07, "optB88-vdW": 4.72, "RPBE": 6.78, "range": "2.25 eV, 43% of their mean size (0.54 eV without RPBE)", "signs": "agree"}, "mean_of_all_copies_eV": {"rev-vdW-DF2": 4.51, "r²SCAN+rVV10": 5.07, "optB88-vdW": 4.54, "RPBE": 6.29}, "in_rev-vdW-DF2": {"copies_by_their_bonds": {"C to 1 Mo (×2); C to 3 Mo; H to 1 Mo; Mo to 4 Mo": 3, "Mo to 4 Mo": 2, "C to 1 Mo; C to 2 Mo; H to 1 Mo; Mo to 4 Mo": 1}, "bonds_to_the_slab_Å": {"C–Mo": "2.28 to 2.48", "H–Mo": "1.93 to 2.12", "Mo–Mo": "2.46 to 3.08"}, "to_the_nearest_other_copy_Å": "2.27 to 2.62", "contacts_of_bonding_length_between_copies": {"Mo–Mo": 4, "C–Mo": 4}, "mean_bader_charge_e": -0.5, "work_function_eV": 3.53, "largest_move_of_a_slab_atom_Å": 0.22, "structure_Å": "Mo 10.05 10.47 1.97; C 7.88 11.39 2.45; C 8.34 10.43 3.46; C 7.54 9.27 3.38; C 6.51 9.43 2.43; C 6.63 10.79 1.83; Mo 8.21 0.23 2.08; C 8.94 -0.93 4.09; C 9.42 0.40 4.12; C 8.29 1.28 4.19; C 7.11 0.46 4.21; C 7.52 -0.90 4.12; Mo 1.74 2.31 2.04; C 2.61 2.23 4.28; C 2.22 3.58 4.03; C 0.81 3.61 3.84; C 0.32 2.28 3.95; C 1.43 1.41 4.22; Mo 9.06 4.89 2.11; C 10.60 4.36 3.69; C 10.20 5.69 3.99; C 10.56 6.54 2.91; C 11.46 5.83 1.96; C 11.25 4.41 2.40; Mo -1.92 12.70 2.07; C 0.06 11.34 2.39; C -0.79 11.55 3.55; C -1.84 10.56 3.48; C -1.49 9.49 2.48; C -0.19 9.94 1.82; Mo 7.30 2.69 2.08; C 5.36 4.10 2.37; C 6.18 3.86 3.53; C 7.26 4.84 3.51; C 6.95 5.92 2.50; C 5.65 5.50 1.82"}}, {"copies": 7, "per_nm²": 4.0, "each_further_copy_eV": {"rev-vdW-DF2": 5.09, "r²SCAN+rVV10": 5.7, "optB88-vdW": 5.0, "RPBE": 7.1, "range": "2.10 eV, 37% of their mean size (0.70 eV without RPBE)", "signs": "agree"}, "mean_of_all_copies_eV": {"rev-vdW-DF2": 4.59, "r²SCAN+rVV10": 5.16, "optB88-vdW": 4.61, "RPBE": 6.41}, "in_rev-vdW-DF2": {"copies_by_their_bonds": {"Mo to 4 Mo": 3, "C to 1 Mo (×2); C to 3 Mo; H to 1 Mo; Mo to 4 Mo": 3, "C to 1 Mo; C to 2 Mo; H to 1 Mo; Mo to 4 Mo": 1}, "bonds_to_the_slab_Å": {"C–Mo": "2.29 to 2.47", "H–Mo": "1.93 to 1.99", "Mo–Mo": "2.47 to 3.09"}, "to_the_nearest_other_copy_Å": "2.28 to 3.40", "contacts_of_bonding_length_between_copies": {"Mo–Mo": 4, "C–Mo": 5}, "mean_bader_charge_e": -0.44, "work_function_eV": 3.58, "largest_move_of_a_slab_atom_Å": 0.22, "structure_Å": "Mo 2.74 7.80 1.91; C 1.44 7.12 3.85; C 1.83 8.47 4.07; C 3.25 8.51 4.17; C 3.73 7.18 4.02; C 2.61 6.33 3.81; Mo 10.03 10.44 1.96; C 7.87 11.40 2.45; C 8.34 10.44 3.46; C 7.54 9.28 3.39; C 6.51 9.43 2.43; C 6.63 10.78 1.83; Mo 8.22 0.27 2.10; C 9.01 -0.82 4.11; C 9.49 0.51 4.10; C 8.35 1.39 4.18; C 7.17 0.57 4.24; C 7.58 -0.79 4.17; Mo 1.77 2.26 2.09; C 2.24 1.59 4.38; C 2.10 3.01 4.35; C 0.76 3.33 4.00; C 0.07 2.11 3.76; C 0.98 1.03 4.01; Mo 9.08 4.90 2.12; C 10.63 4.36 3.70; C 10.22 5.69 4.01; C 10.57 6.55 2.93; C 11.45 5.84 1.97; C 11.27 4.42 2.40; Mo -1.91 12.69 2.08; C 0.06 11.31 2.39; C -0.78 11.50 3.55; C -1.85 10.53 3.46; C -1.51 9.47 2.45; C -0.24 9.95 1.77; Mo 7.30 2.71 2.08; C 5.36 4.12 2.39; C 6.19 3.88 3.54; C 7.27 4.86 3.51; C 6.98 5.92 2.49; C 5.69 5.48 1.79"}}, {"copies": 8, "per_nm²": 4.6, "each_further_copy_eV": {"rev-vdW-DF2": 9.11, "r²SCAN+rVV10": 9.94, "optB88-vdW": 8.94, "RPBE": 11.5, "range": "2.56 eV, 26% of their mean size (1.00 eV without RPBE)", "signs": "agree"}, "mean_of_all_copies_eV": {"rev-vdW-DF2": 5.15, "r²SCAN+rVV10": 5.76, "optB88-vdW": 5.15, "RPBE": 7.04}, "in_rev-vdW-DF2": {"copies_by_their_bonds": {"Mo to 4 Mo": 4, "C to 1 Mo; C to 2 Mo; H to 1 Mo; Mo to 4 Mo": 2, "C to 1 Mo (×2); C to 3 Mo; H to 1 Mo; Mo to 2 Mo": 1, "C to 1 Mo; H to 1 Mo; Mo to 4 Mo": 1}, "bonds_to_the_slab_Å": {"C–Mo": "2.24 to 2.63", "H–Mo": "1.88 to 2.04", "Mo–Mo": "2.44 to 3.46"}, "to_the_nearest_other_copy_Å": "2.18 to 3.19", "contacts_of_bonding_length_between_copies": {"C–Mo": 10, "Mo–Mo": 5, "H–Mo": 2}, "mean_bader_charge_e": -0.31, "work_function_eV": 3.6, "largest_move_of_a_slab_atom_Å": 0.18, "structure_Å": "Mo 1.88 3.74 2.49; C 2.78 1.86 3.40; C 1.30 1.78 3.40; C 0.88 0.73 2.42; C 2.14 0.26 1.68; C 3.33 0.87 2.41; Mo 4.41 2.73 2.06; C 5.30 3.98 3.72; C 4.95 3.61 5.09; C 3.70 4.09 5.40; C 3.13 4.80 4.27; C 4.15 4.76 3.23; Mo -0.82 10.08 1.94; C -2.05 9.68 3.94; C -0.98 8.75 3.96; C 0.24 9.48 4.08; C -0.09 10.87 4.15; C -1.51 10.98 4.07; Mo 8.03 7.72 2.11; C 8.27 6.04 3.77; C 9.28 7.01 4.05; C 8.63 8.21 4.43; C 7.22 7.99 4.42; C 7.00 6.65 4.01; Mo 7.02 2.75 2.21; C 7.19 1.45 4.23; C 8.03 2.60 4.38; C 9.03 2.57 3.38; C 8.81 1.40 2.56; C 7.67 0.71 3.13; Mo 7.81 12.97 2.20; C 6.11 12.05 3.52; C 7.16 11.08 3.51; C 8.22 11.60 4.28; C 7.84 12.88 4.77; C 6.54 13.16 4.30; Mo 5.49 7.90 2.02; C 3.15 9.92 2.17; C 4.09 9.50 3.22; C 3.81 8.14 3.55; C 2.88 7.64 2.59; C 2.35 8.75 1.81; Mo -0.56 2.65 2.25; C -1.41 4.03 3.82; C -0.07 4.46 4.07; C 0.39 5.40 3.05; C -0.73 5.47 2.04; C -1.81 4.54 2.53"}}], "denser_layers": "With 9 copies PET-MAD's relaxations left no such layer: a copy broke up (54 starts); two copies came within bonding distance (10 starts). DFT didn't try that count. Beyond 7 in the cell further copies bind over 3.5 eV more weakly than a lone one in rev-vdW-DF2, so those rows are forced packings. A real layer may saturate well before that.", "unevenness": "In rev-vdW-DF2 these counts lie above patches of a thinner and a denser layer: 2 (0.16 eV a cell), 4 (0.22 eV a cell). Either the copies gather into islands, or the cell or the search missed a lower arrangement.", "lower_structures": ["In rev-vdW-DF2, with 8 in the cell, a start in which a copy broke up ended 1.00 eV a cell lower, so that layer is at best metastable."], "whether_the_methods_agree_on_further_copies": {"margin_eV": 0.05, "on_each_member's_sign": {"agree": 8, "disagree": 0}, "on_each_pair's_order": {"agree": 21, "disagree": 6, "too_close_to_tell": 1}}, "run_times": ["a search for a fragment's layers with the learned potential PET-MAD (199 atoms): 5,023 s on 16 vCPUs (AMD EPYC).", "anneals by molecular dynamics, and relaxations with a learned potential, and not DFT, 8 runs (111 to 188 atoms): 102 to 173 s each on one shared H100.", "relaxations with a learned potential, and not DFT, 8 runs (111 to 188 atoms): 2 to 3 s each on one shared H100.", "rev-vdW-DF2 relaxation of a slab in our DFT code, 33 runs (100 to 188 atoms): 112 to 1,329 s each on 16 vCPUs (AMD EPYC).", "rev-vdW-DF2 single point on a slab in our DFT code, with a search for lower electronic states, 6 runs (100 to 144 atoms): 64 to 923 s each on 16 vCPUs (AMD EPYC).", "r²SCAN+rVV10 single point on a slab in our DFT code, with a search for lower electronic states, 9 runs (100 to 188 atoms): 253 to 446 s each on 16 vCPUs (AMD EPYC).", "optB88-vdW single point on a slab in our DFT code, with a search for lower electronic states, 9 runs (100 to 188 atoms): 78 to 187 s each on 16 vCPUs (AMD EPYC).", "RPBE single point on a slab in our DFT code, with a search for lower electronic states, 9 runs (100 to 188 atoms): 63 to 173 s each on 16 vCPUs (AMD EPYC, Intel Xeon).", "a run of our DFT code that needed more memory, 4 runs (155 to 188 atoms): 254 to 407 s each on 16 vCPUs (AMD EPYC).", "rev-vdW-DF2 single point on a slab in our DFT code, with a search for lower electronic states, 4 runs (155 to 188 atoms): 342 to 477 s each on 32 vCPUs (AMD EPYC)."]}